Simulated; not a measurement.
{"formula": "C6H4BrNO2Pb", "space_group": "C2/c", "property": "relaxed structure and formation energy", "method": {"name": "r²SCAN+rVV10", "program": "our DFT code", "known_error": "On molecular and organic crystals with hydrogen in our tests, none with a Hubbard U, it put 14 formation energies 0.1 eV per atom below their measured enthalpies, and made volumes 5% too small, on average. Its competing phases and elements may have used any of our builds. Put on one zero, their energies agreed within 0.13 meV per atom in nine of ten, but about one magnetic run in fifty ended in another state."}, "notes": ["The values with spin–orbit coupling rest on a further run, with no atom moved. All the others leave it out. In our tests on six compounds, our DFT code and VASP differed by 0.01 eV per atom on average in the coupling's effect on the formation energy.", "The hull is built from a list of measured and predicted phases of these elements, in the same method. Most of those were relaxed by a learned potential and then loosely by DFT, which in a few left the potential's cell as it was.", "Without spin–orbit coupling, which lowers free atoms of Tl, Pb, Bi and Po, the cohesive energy is too high.", "The formation energy leaves out zero-point energy, which matters with so much hydrogen.", "An organic compound can lie far above the hull and still keep, since its bonds change only over high barriers.", "The groups are judged by their atoms' distances, and leave out bonds to metals.", "A label such as H1 counts that element's sites, in the structure's order.", "The formation energy is relative to N₂ molecules, H₂ molecules, fcc Pb, graphite, O₂ molecules and solid Br₂.", "Our list of phases has no other structure of this formula, so none was compared.", "The gap in r²SCAN+rVV10 is typically 20 to 30% too narrow, by our tests."], "values": {"formation_energy_eV_per_atom": -0.39, "energy_above_hull_meV_per_atom": 196, "cohesive_energy_eV_per_atom": 5.1, "band_gap_eV": 2.93, "gap_is_direct": false, "least_direct_gap_eV": 2.96, "density_g_per_cm3": 3.55, "volume_Å3_per_atom": 12.78, "magnetic_order": "none", "formation_energy_with_spin_orbit_eV_per_atom": -0.371, "band_gap_with_spin_orbit_eV": 2.88, "least_direct_gap_with_spin_orbit_eV": 2.92, "covalent_groups_of_non_metals_per_formula_unit": {"C6H4NO2": 1}, "dimensions_of_bonding": 3, "is_polar": false, "nearest_neighbours_Å": {"H–C": 1.08, "C–O": 1.26, "N–C": 1.34, "C–C": 1.38, "Pb–O": 2.42, "H–Br": 2.66}, "neighbours": {"N": "2 C at 1.34 Å (118° apart) and 1 Pb at 2.51 Å", "H1, H2, H3 and H4": "1 C at 1.08 Å", "Pb": "2 O at 2.42 and 2.60 Å, 1 N at 2.51 Å and 2 Br at 2.90 and 3.13 Å [1 more O at 3.14 Å]", "C1": "2 O at 1.26 Å (125° apart) and 1 C at 1.50 Å", "C2 and C5": "1 H at 1.08 Å and 2 C at 1.38 to 1.39 Å (C–C–C 119°)", "C3": "3 C (2 at 1.39 and 1 at 1.50 Å)", "C4 and C6": "1 H at 1.08 Å, 1 N at 1.34 Å and 1 C at 1.38 to 1.39 Å (N–C–C 122°)", "O1 and O2": "1 C at 1.26 Å and 1 Pb at 2.42 to 2.60 Å (C–O–Pb 112 to 118°)", "Br": "1 H at 2.66 Å (bonded to another atom) and 2 Pb at 2.90 and 3.13 Å (Pb–Br–Pb 89°)"}, "shortest_distances_of_other_pairs_Å": {"Pb–C": 3.13}, "lowest_mixture_of_other_formulas": [{"formula": "NH4CH2O2N", "space_group": "Ibam", "share_of_atoms": 0.367, "formation_energy_eV_per_atom": -0.731, "structure_is_from": "the Materials Project"}, {"formula": "C", "share_of_atoms": 0.367}, {"formula": "Pb(OH)Br", "space_group": "Pnma", "share_of_atoms": 0.267, "formation_energy_eV_per_atom": -1.195, "structure_is_from": "the Materials Project"}], "energy_above_that_mixture_meV_per_atom": 196}, "measured": ["Measured at an unlisted temperature: a = 11.695 Å, b = 17.175 Å, c = 7.861 Å and β = 91.04° (Akhbari and Morsali, CrystEngComm, 2011; COD 7210485). The relaxed volume is 2.9% smaller. In the measured cell, the relaxed fractional coordinates put every atom but H within 0.12 Å of its measured place, and every H within 0.22 Å. A measured place of H is often rough, above all where it was found with X-rays, which hardly see H and put it too near the atom that it is bonded to. One Pb atom's nearest N in the measured crystal lies at 2.45 Å, and in the relaxed one those two lie 2.51 Å apart. Either the calculation or the measurement may be at fault, since published coordinates are often much less sure than the cell.", "Measured: volume 13.16 Å³/atom (296 K, diffraction)."], "structure": {"cell": {"a": 11.644, "b": 17.179, "c": 7.674, "beta": 92.7}, "sites": [["N", "8f", 0.1941, 0.159, 0.2968], ["H", "8f", 0.0195, 0.1887, 0.9316], ["H", "8f", 0.0927, 0.0839, 0.4347], ["H", "8f", 0.1839, 0.354, 0.2967], ["H", "8f", 0.2158, 0.2568, 0.8327], ["Pb", "8f", 0.1813, 0.4473, 0.816], ["C", "8f", 0.0118, 0.3466, 0.5261], ["C", "8f", 0.0478, 0.2034, 0.4815], ["C", "8f", 0.0743, 0.2804, 0.4449], ["C", "8f", 0.11, 0.1445, 0.4064], ["C", "8f", 0.1603, 0.2952, 0.3303], ["C", "8f", 0.2171, 0.2334, 0.2576], ["O", "8f", 0.0594, 0.4126, 0.534], ["O", "8f", 0.0861, 0.3318, 0.9183], ["Br", "8f", 0.1602, 0.0614, 0.8815]], "relaxed_in": "r²SCAN+rVV10", "before_relaxation": {"source": "a measured one from the Crystallography Open Database", "space_group": "C2/c", "cell": {"a": 11.695, "b": 17.175, "c": 7.861, "beta": 91.04}, "sites": [["N", "8f", 0.1979, 0.1582, 0.292], ["H", "8f", 0.0123, 0.1932, 0.9542], ["H", "8f", 0.0935, 0.0932, 0.4296], ["H", "8f", 0.1887, 0.3471, 0.304], ["H", "8f", 0.2223, 0.2532, 0.8165], ["Pb", "8f", 0.1808, 0.4458, 0.8182], ["C", "8f", 0.0141, 0.3487, 0.524], ["C", "8f", 0.0484, 0.2046, 0.475], ["C", "8f", 0.077, 0.281, 0.442], ["C", "8f", 0.111, 0.1444, 0.402], ["C", "8f", 0.1672, 0.2963, 0.329], ["C", "8f", 0.2203, 0.2359, 0.26], ["O", "8f", 0.0589, 0.4133, 0.537], ["O", "8f", 0.0835, 0.3338, 0.924], ["Br", "8f", 0.1644, 0.0606, 0.8952]]}}, "notes_on_the_results": {"notes": ["DFT reaches this structure both by itself and after a learned potential has taken the relaxation's first steps. No distortion of lower symmetry was looked for, except any that an order of spins or orbitals brings, so the crystal may be unstable against one.", "Through its 1 N, 2 O and 2 Br, Pb shares corners with 2 Pb (Pb–Br–Pb 89°). That count leaves out C.", "The relaxed crystal is itself among the listed phases, and the Materials Project or the COD lists a sample in its space group.", "No moments survive from a start with parallel spins.", "The band gap is indirect, from the zone-boundary point k = (0.5, 0.5, 0) to Γ. The least direct gap lies at a point near k = (0.2, 0.08, 0.09). Here k is in the reciprocal axes of the conventional cell."]}, "run_times": {"relaxation_and_ground_state": ["The learned potential PET-MAD, first guess at the structure, which DFT may not use (60 atoms): 31 s on 4 vCPUs (AMD EPYC).", "Our DFT code, r²SCAN+rVV10 single point, 3 runs (60 atoms, 12 k-points): from 9 s to 16 s (spin-polarised) on 16 vCPUs (AMD EPYC), summing to 41 s.", "Our DFT code, r²SCAN+rVV10 relaxation, 4 runs (60 atoms): from 14 s (12 k-points, 2 steps) to 38 s (12 k-points, 11 steps) on 16 vCPUs (AMD EPYC), summing to 1.7 min.", "Our DFT code, r²SCAN+rVV10 single point with band energies, 3 runs (60 atoms, 12 k-points): from 13 s (bands at 10 k-points) to 29 s (bands at 52 k-points) on 16 vCPUs (AMD EPYC), summing to 61 s.", "Our DFT code, r²SCAN+rVV10+SOC single point with band energies (60 atoms, 12 k-points, bands at 11 k-points): 31 s on 16 vCPUs (AMD EPYC).", "Together these used 65 vCPU-minutes."]}}